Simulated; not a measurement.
{"formula": "WNi3Pt4", "space_group": "I4/mmm", "property": "plasma frequency and Fermi velocity", "method": {"name": "r²SCAN", "program": "The DFT code and BoltzTraP2 26.3.1", "known_error": "In our tests on 28 metals, its plasma frequencies missed the measured ones by 13% in the median and were mostly too high, most of all in the magnets Fe and FeSn, at 1.7 and 2.6 times the measured."}, "notes": ["BoltzTraP2 interpolated the bands from 4075 irreducible k-points. The sums over the Fermi surface are at 300 K, without spin–orbit coupling. The plasma frequency is Drude's, unscreened. All electrons are taken to have one mean free path λ, which isn't calculated. Correlations that make electrons heavier are left out.", "These are the figures of the magnetic order that is given, and can change much with that order.", "The remaining notes are on the crystal's structure and ground state.", "r²SCAN can give a metal moments that are too large, or that the real one lacks, and can choose the wrong order."], "caution": "The crystal's structure or ground state is in some doubt; see the notes after the results.", "values": {"plasma_frequency_eV": 3.11, "rms_fermi_velocity_1e5_m_per_s": 2.28, "resistivity_times_mean_free_path_1e-16_ohm_m2": 13.5, "lowest_plasma_frequency_eV": 2.58, "highest_plasma_frequency_eV": 3.34, "resistivity_times_mean_free_path_along_best_axis_1e-16_ohm_m2": 11.6, "resistivity_times_mean_free_path_along_worst_axis_1e-16_ohm_m2": 20.2}, "structure": {"cell": {"a": 3.842, "c": 14.803}, "sites": [["W", "2a", 0, 0, 0], ["Ni", "2b", 0, 0, 0.5], ["Ni", "4e", 0, 0, 0.2536], ["Pt", "8g", 0, 0.5, 0.1249]], "relaxed_in": "r²SCAN", "starting_structure": "a calculated one from the Alexandria database"}, "ground_state": {"method": "r²SCAN", "program": "dft", "energy_above_hull_meV_per_atom": 42, "magnetic_order": "antiferromagnetic", "kind_of_order_is_decided_in_this_method": false}, "notes_on_the_results": {"notes": ["The plasma frequency is 3.34 eV in the ab plane and 2.58 along c, with a root mean square of 3.11. On their own k-mesh, these sums have 0.97 states per eV and atom at the Fermi level.", "The resistivity times λ is 11.6 × 10⁻¹⁶ Ω m² in the ab plane and 20.2 along c, with a harmonic mean of 13.5.", "The remaining notes are on the crystal's structure and ground state.", "The magnetic order is undecided, since the lowest states are too close to rank with confidence."]}, "run_times": {"this_property": ["r²SCAN single point with band energies, 28 runs (16 atoms, 400 k-points, spin-polarised): from 32 s (bands at 45 k-points) to 86 s (bands at 320 k-points) on 16 vCPUs (AMD EPYC), summing to 31 min.", "BoltzTraP2, band interpolation and Boltzmann transport, 5 runs (16 atoms, 32 bands): from 5 s (45 irreducible k-points) to 31 s (1,586 irreducible k-points) on 4 vCPUs (AMD EPYC), summing to 61 s.", "BoltzTraP2, band interpolation and Boltzmann transport (16 atoms, 32 bands, 4,075 irreducible k-points): 84 s on 32 vCPUs (AMD EPYC).", "Together these used 9.1 vCPU-hours."]}}